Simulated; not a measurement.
{"step": "Al(CH3CH(CH2)CH3)I2* → AlI2* + CH3CH(CH2)CH3*", "abbreviations": {"CH3CH(CH2)CH3": "isobutyl, C4H9"}, "face": "η₂-CuAl(001)", "about": "Part of a network of reactions for the thermal atomic layer deposition of CuAl on itself. The slab was cut from the crystal at rev-vdW-DF2's lattice (a = 12.064, b = 4.085, c = 6.914 Å), and is 11.3 Å thick, with its lowest 70% of atoms held and Al and Cu outermost. That cell is monoclinic, with β = 124.9°. In rev-vdW-DF2 it had the lowest surface energy of 43 endings of 6 low-index faces that aren't polar, each in its smallest cell, at chemical potentials midway between those of the film's equilibria with its two neighbouring solids. In rev-vdW-DF2's tests of this slab with Cl, CO and an adatom, a finer k-mesh than the energies' moved an energy of adsorption by up to 0.02 eV (1.6%), a wider cell (where the site was the same) by 0.01 eV (1.1%), and more held layers by 0.05 eV (3.6%), where the percentages are of those energies' mean size. The film is taken to be this form of the crystal, though it may grow in another, or be amorphous.", "method": "Plane-wave PAW DFT in our DFT code. rev-vdW-DF2 made the structures and vibrations, from starts that learned potentials proposed, and r²SCAN+rVV10, optB88-vdW and RPBE are single points on those structures. optB88-vdW is close kin to rev-vdW-DF2, so their agreement shows little, and RPBE has no dispersion, so it binds large fragments too weakly. A star marks what is adsorbed. Each fragment is alone in its cell on a clean face, where a film that grows is crowded and rough. Energies are electronic, with no zero-point energy unless they say so. The slab is Al60Cu55, with its lowest 80 atoms held, in a cell of 1.23 nm² by 30 Å, with a dipole correction. Its k-mesh is 2×2 shifted for structures and 3×3 shifted for energies, which are extrapolated from a Gaussian smearing of 0.2 eV. Each energy had a search for lower electronic states. rev-vdW-DF2's also tested for a magnet, and the other methods have spin only where it found one. Wavenumbers are with the slab held still, so by the reduced mass the stretch of a bond to one of its atoms is too low, by up to about half where that atom is much the lighter. Reactants and products are each at their lowest found, and apart, from runs that aren't among those timed here. Free molecules and solids were relaxed in rev-vdW-DF2 too, in cells and meshes of their own, and each method has one cutoff for them and the slab. Atoms count as bonded within 1.22 times the sum of their covalent radii plus 0.1 Å, and hollows of different stacking aren't told apart.", "search": "The learned potential PET-MAD began 18 scans and 40 guesses with the bonds half made, and refined the lowest, which it also tried at 24 other places. Another learned potential climbed from 32 copies of the lowest tops. DFT tried 4 of the lowest paths, and a lower one may exist. Moves between sites and conformers are taken to be faster than the step. One calculator jumped between all these structures, which is the likely cause of any warning on its trajectory's energy.", "known_errors": ["Against 15 barriers of small molecules on Ru, Rh, Ir and NiAl, derived from measurements (three are those of functionals that match molecular beams, one of them RPBE), the mean absolute error was 0.41 eV (46% of the mean size) in rev-vdW-DF2, 0.50 (55%) in r²SCAN+rVV10, 0.35 (39%) in optB88-vdW and 0.16 (18%) in RPBE. On average rev-vdW-DF2 put the 7 from the gas 0.56 eV (77%) too low, the 5 splittings on the surface 0.29 eV (31%) too low and the 3 recombinations 0.28 eV (22%) too high. In rev-vdW-DF2, 29 differences between them of over 0.2 eV (0.87 on average) were 58% off, and 86% had the right sign. So rev-vdW-DF2 missed our pass mark (0.2 eV and 25%, with differences under 50% off and 85% right in sign). RPBE met it. Trends between faces are barely tested. No measured case had a halogen, a precursor or a large ligand, or was on Mo or a silicide.", "In all 26 whole reactions that were checked against tabulated enthalpies (of metal halides, carbonyls and RuO₄), all four methods put the way from the gaseous precursor to the film too far uphill, by a mean 1.6 to 1.9 eV a molecule (47% to 57% of the mean size). Their spread doesn't show this error, and how it's shared among the steps is unknown.", "A random 162 steps were searched again on PET-MAD alone, about three times as hard and from another seed. In rev-vdW-DF2 its top was over 0.1 eV lower (about 14% of a typical barrier) in 24, and that much higher in 11. Only 10 of the lower ones were converged saddles that lead to the products, and those were at most 0.5 eV lower.", "As a test of the program alone, VASP made r²SCAN+rVV10 single points on the same structures for 1099 steps of smaller fragments without spin. Its barriers differed from our DFT code's by a mean 0.004 eV (0.6% of their mean size), and by at most 0.03."], "outcome": "The top is a saddle that was converged on DFT's forces, with a negative curvature along its mode. DFT relaxations from its two sides gave the structures before and after it. Those could stop at 0.05 eV/Å, so either may be a shelf and no true minimum.", "top_above_the_reactants_eV": {"rev-vdW-DF2": 0.6, "r²SCAN+rVV10": 0.63, "optB88-vdW": 0.6, "RPBE": 0.62, "range": "0.03 eV, 5% of their mean size (0.03 eV without RPBE)"}, "top_above_the_free_molecule_eV": {"rev-vdW-DF2": -1.88, "r²SCAN+rVV10": -1.94, "optB88-vdW": -2.01, "RPBE": -0.53, "range": "1.48 eV, 93% of their mean size (0.13 eV without RPBE)", "signs": "agree"}, "reaction_energy_eV": {"rev-vdW-DF2": 0.16, "r²SCAN+rVV10": 0.23, "optB88-vdW": 0.19, "RPBE": 0.18, "range": "0.07 eV, 37% of their mean size (0.07 eV without RPBE)", "signs": "agree"}, "rates": {"about": "By transition-state theory, at kT/h over the highest in free energy of the top and the two sides, with no tunnelling, diffusion or count of equivalent paths. Where two fragments meet, a constant is per site, and is to be multiplied by both coverages. The adsorbate's atoms vibrate harmonically on a rigid slab, with imaginary modes and those under 50 cm⁻¹ raised to that, which understates the entropy of what is loosely bound.", "°C": [200, 300, 400], "forward": {"rev-vdW-DF2_zero_point_change_to_the_top_eV": -0.03, "rev-vdW-DF2_prefactor_over_the_top_at_300_°C_per_s": "1.9e+12", "log10_rate_constant_per_s": {"rev-vdW-DF2": [6.2, 7.3, 8.0], "r²SCAN+rVV10": [5.8, 6.9, 7.7], "optB88-vdW": [6.2, 7.3, 8.0], "RPBE": [5.9, 7.0, 7.8], "range": [0.4, 0.4, 0.3], "range_without_RPBE": [0.4, 0.4, 0.3]}}, "backward": {"rev-vdW-DF2_zero_point_change_to_the_top_eV": 0.0, "rev-vdW-DF2_prefactor_over_the_top_at_300_°C_per_s": "2.0e+12", "log10_rate_constant_per_s": {"rev-vdW-DF2": [7.7, 8.5, 9.1], "r²SCAN+rVV10": [8.0, 8.8, 9.3], "optB88-vdW": [7.9, 8.7, 9.3], "RPBE": [7.6, 8.5, 9.0], "range": [0.4, 0.3, 0.3], "range_without_RPBE": [0.3, 0.3, 0.2]}}, "from_the_gas": {"about": "Of an ideal gas that is trapped at every collision, and then either leaves or takes this step, on 15 sites a nm².", "collisions_per_site_and_s_at_10_Pa": [4400.0, 4000.0, 3700.0], "log10_chance_per_collision": {"rev-vdW-DF2": [0.0, 0.0, 0.0], "r²SCAN+rVV10": [0.0, 0.0, 0.0], "optB88-vdW": [0.0, 0.0, 0.0], "RPBE": [-0.8, -1.6, -2.1], "range": [0.8, 1.6, 2.1], "range_without_RPBE": [0.0, 0.0, 0.0]}}}, "in_rev-vdW-DF2": {"apart": {"Al(CH3CH(CH2)CH3)I2*": "Al to 1 Cu; I to 1 Al (×2)", "AlI2*": "Al to 3 Al and 2 Cu; I to 1 Al (×2)", "CH3CH(CH2)CH3*": "C to 1 Al"}, "along_the_path": {"before": {"eV_against_the_top_on_the_structures_mesh": -0.03, "parting_Al1–C2_Å": 2.27, "bonded": "Al to 1 Al and 1 Cu; C to 1 Al; I to 1 Al"}, "top": {"eV_against_the_top_on_the_structures_mesh": 0.0, "parting_Al1–C2_Å": 2.75, "bonded": "Al to 1 Al and 1 Cu; C to 1 Al; I to 1 Al"}, "after": {"eV_against_the_top_on_the_structures_mesh": -0.05, "parting_Al1–C2_Å": 3.6, "bonded": "Al to 2 Al and 1 Cu; C to 1 Al; I to 1 Al"}}, "at_the_top": {"bonds_to_the_slab_Å": {"Al1–Cu(s)": [2.3], "Al1–Al(s)": [2.95], "C2–Al(s)": [2.07], "I15–Al(s)": [2.84]}, "own_bonds_Å": {"C2–C5": 1.54, "C5–C7": 1.53, "C5–C11": 1.53, "Al1–I15": 2.71, "Al1–I16": 2.53}, "bader_charge_e": -0.56, "bader_charges_e": {"Al1": 1.67, "C2": -0.67, "C5": 0.08, "C7": 0.02, "C11": 0.01, "I15": -0.73, "I16": -0.71}, "work_function_eV": {"clean": 4.09, "with_it": 4.38}, "d_band_centre_of_the_bonded_atoms_when_clean_eV": -3.45, "largest_move_of_a_slab_atom_Å": 0.55, "wavenumbers_cm-1": "41i 19 25 37 45 56 70 76 88 109 139 159 235 238 254 295 361 379 394 518 592 796 888 927 939 997 1042 1145 1156 1214 1268 1278 1333 1345 1366 1422 1430 1443 1448 2719 2774 2894 2917 2925 2963 2991 2994 2996", "structure_Å": "Al1 0.00 0.00 2.17; C2 -2.65 -0.70 2.26; H3 -2.57 -1.81 2.20; H4 -1.97 -0.42 3.10; C5 -4.05 -0.32 2.78; H6 -4.77 -0.41 1.92; C7 -4.53 -1.28 3.87; H8 -5.54 -1.02 4.22; H9 -3.85 -1.24 4.73; H10 -4.55 -2.32 3.50; C11 -4.10 1.13 3.25; H12 -3.44 1.27 4.12; H13 -5.12 1.43 3.54; H14 -3.75 1.83 2.47; I15 0.71 -2.53 2.82; I16 0.23 1.59 4.13; Al(s) -2.30 -0.07 0.32; Cu(s) 0.22 0.23 -0.11; Al(s) 1.21 -2.08 0.06"}}, "notes": ["No barrier was sought between the gas and its adsorbed state."], "run_times": ["a search for a fragment's poses with the learned potential PET-MAD (131 atoms): 1,077 s on 16 vCPUs (AMD EPYC).", "a search for a step's saddles with the learned potential PET-MAD (131 atoms): 2,046 s on 16 vCPUs (AMD EPYC).", "rev-vdW-DF2 search for a saddle and its ends in our DFT code, with the learned potential PET-MAD choosing the steps, 2 runs (131 atoms): 762 to 1,072 s each on 16 vCPUs (AMD EPYC).", "rev-vdW-DF2 relaxation of a slab in our DFT code (115 atoms): 109 s on 16 vCPUs (Intel Xeon).", "rev-vdW-DF2 single point on a slab in our DFT code, with a search for lower electronic states, 3 runs (115 to 131 atoms): 36 to 524 s each on 16 vCPUs (AMD EPYC).", "r²SCAN+rVV10 single point on a slab in our DFT code, with a search for lower electronic states, 2 runs (115 to 131 atoms): 228 to 305 s each on 16 vCPUs (AMD EPYC).", "optB88-vdW single point on a slab in our DFT code, with a search for lower electronic states, 2 runs (115 to 131 atoms): 135 to 150 s each on 16 vCPUs (Intel Xeon).", "RPBE single point on a slab in our DFT code, with a search for lower electronic states, 2 runs (115 to 131 atoms): 72 to 85 s each on 16 vCPUs (AMD EPYC, Intel Xeon).", "searches for saddles and their ends with a learned potential, and not DFT (131 atoms): 27 s on one shared H100.", "rev-vdW-DF2 force constants of an adsorbate by finite differences in our DFT code, 3 runs (131 atoms): 725 to 916 s each on 16 vCPUs (AMD EPYC, Intel Xeon)."]}